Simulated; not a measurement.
{"formula": "LiMoFeAl", "space_group": "F-43m", "property": "orbital make-up of the electronic states", "method": {"name": "r²SCAN, with Löwdin's projections of the states", "program": "our DFT code", "known_error": "In our tests on 61 crystals, our DFT code and VASP agreed within 0.05 eV on a centre and 1 point on a share nine times in ten, but another choice of orbitals often changes a share by 10 to 60% of itself, and typically moves a centre by 0.1 eV, or by 0.3 for an early metal's d and 0.7 for a metal's p."}, "notes": ["Our DFT code projects the states on free atoms' orbitals, made orthogonal by Löwdin's method, and our own script averages over energy, so counts and shares are approximate.", "A shell's centre is the mean energy of the middle 80% of its filled states, over all its element's atoms, and its marks are the means around their 10% and 90% points. Its count includes its share of the bonds, so a formally empty shell has one too.", "Energies are from the Fermi level, and states are counted down to −12 eV, or −17 for Mo 4d and Al 3p. A shell may have gaps between its marks, so its centre is a mean and needn't be a level. Weight in a distant band can pull a mark far out, and the centre too.", "Densities of states are of both spins, and are converged to about 5%, except beside narrow peaks and in dips. Those at the Fermi level are averaged over about 0.1 eV, so beside a steep edge they take in its tail.", "The rest of the states lies in shells that aren't named, such as most elements' outer s, or in no orbital, as between the atoms. Most metals' empty p shells aren't projected on, so their neighbours' counts and shares take in part of that weight.", "The remaining notes are on the crystal's structure and ground state.", "r²SCAN puts the magnetic metals Cr, Fe and Co too low in energy beside many of their compounds, so one that has been made can seem unstable, most of all where that element is among its competing phases."], "structure": {"cell": {"a": 5.81}, "sites": [["Li", "4a", 0, 0, 0], ["Mo", "4c", 0.25, 0.25, 0.25], ["Fe", "4b", 0.5, 0.5, 0.5], ["Al", "4d", 0.75, 0.75, 0.75]], "relaxed_in": "r²SCAN", "starting_structure": "a calculated one from the Open Quantum Materials Database"}, "values": {"filled_shells": {"Mo 4d": {"electrons_per_atom": 5.4, "centre_eV": -2.51, "lower_mark_eV": -4.5, "upper_mark_eV": -1.1}, "Fe 3d": {"electrons_per_atom": 7.0, "centre_eV": -1.84, "lower_mark_eV": -3.5, "upper_mark_eV": -0.7}, "Al 3p": {"electrons_per_atom": 2.5, "centre_eV": -2.87, "lower_mark_eV": -4.9, "upper_mark_eV": -0.8}}, "states_at_the_fermi_level_per_eV_per_atom": 0.045, "mean_states_per_eV_per_atom_in_ranges_from_the_fermi_level": {"−1.5 to 0 eV": 0.73, "−0.3 to 0 eV": 0.088, "0 to 0.3 eV": 0.038, "0 to 1.5 eV": 0.77}, "shares_at_the_fermi_level_percent": {"Mo 4d": 42, "Al 3p": 32, "Fe 3d": 21, "the rest": 5}, "states_at_the_fermi_level_per_eV_per_atom_of_its_element": {"Mo 4d": 0.075, "Fe 3d": 0.037, "Al 3p": 0.057}}, "ground_state": {"method": "r²SCAN", "program": "our DFT code", "energy_above_hull_meV_per_atom": 148, "magnetic_order": "none"}, "notes_on_the_results": {"notes": ["Within 1.5 eV of the Fermi level the density of states, per eV and atom and averaged over about 0.1 eV, is highest (2.26) at +1.30 eV. It stays above half of that from +1.07 to +1.48 eV. Within 1.5 eV of the Fermi level it is lowest (0.033) at +0.10 eV."]}, "run_times": {"this_property": ["Our DFT code, r²SCAN single point with density of states (4 atoms, 11×11×11 k-mesh, 20×20×20 k-mesh for the density of states): 13 s on 4 vCPUs (Intel Xeon)."]}}